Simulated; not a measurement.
{"formula": "Y6Rh5Au", "space_group": "Cmmm", "property": "relaxed structure and formation energy", "method": {"name": "r²SCAN", "program": "dft", "known_error": "On alloys and other crystals with few anions or none in our tests, it missed measured formation enthalpies by 0.05 eV per atom and volumes by 1.5% on average. Its competing phases and elements may have used any of our builds. Put on one zero, their energies agreed within 0.13 meV per atom in nine of ten, but about one magnetic run in fifty ended in another state."}, "notes": ["A learned potential took the relaxation's first steps, and DFT finished it. No distortion of lower symmetry was looked for, except any that an order of spins or orbitals brings, so the crystal may be unstable against one.", "The values with spin–orbit coupling rest on a further run, with no atom moved. All the others leave it out.", "The hull is built from a list of measured and predicted phases of these elements, in the same method. Most of those were relaxed by a learned potential and then loosely by DFT, which in a few left the potential's cell as it was.", "In our tests the cohesive energies of 22 transition metals missed by 0.4 eV per atom on average, and a compound carries its elements' errors in proportion.", "The states at the Fermi level are averaged over about 0.1 eV.", "A label such as Y1 counts that element's sites, in the structure's order.", "The formation energy is relative to hcp Y (ferromagnetic in r²SCAN, unlike the real metal; the moments lower that metal by about 40 meV per Y atom), fcc Rh and fcc Au.", "Our list of phases has no other structure of this formula, so none was compared."], "structure": {"cell": {"a": 4.878, "b": 14.622, "c": 6.883}, "sites": [["Y", "4k", 0, 0, 0.2433], ["Y", "8n", 0, 0.3306, 0.2475], ["Rh", "2b", 0.5, 0, 0], ["Rh", "4i", 0, 0.1664, 0], ["Rh", "4j", 0, 0.1674, 0.5], ["Au", "2c", 0.5, 0, 0.5]], "relaxed_in": "r²SCAN", "before_relaxation": {"source": "a calculated one from the Alexandria database", "space_group": "Cmmm", "cell": {"a": 4.885, "b": 14.647, "c": 6.989}, "sites": [["Y", "4k", 0, 0, 0.2435], ["Y", "8n", 0, 0.3302, 0.2482], ["Rh", "2b", 0.5, 0, 0], ["Rh", "4i", 0, 0.1663, 0], ["Rh", "4j", 0, 0.1671, 0.5], ["Au", "2c", 0.5, 0, 0.5]]}}, "values": {"formation_energy_eV_per_atom": -0.868, "energy_above_hull_meV_per_atom": 20, "cohesive_energy_eV_per_atom": 5.48, "band_gap_eV": 0.0, "states_at_fermi_level_per_eV_per_atom": 0.53, "unenhanced_sommerfeld_coefficient_mJ_per_K2_per_mol_of_atoms": 1.24, "density_g_per_cm3": 8.42, "volume_Å3_per_atom": 20.46, "magnetic_order": "none", "formation_energy_with_spin_orbit_eV_per_atom": -0.869, "band_gap_with_spin_orbit_eV": 0.0, "states_at_fermi_level_with_spin_orbit_per_eV_per_atom": 0.53, "dimensions_of_bonding": 3, "is_polar": false, "nearest_neighbours_Å": {"Y–Rh": 2.94, "Y–Au": 3.01}, "neighbours": {"Y1": "6 Rh (2 at 2.95, 2 at 2.96 and 2 at 3.02 Å), 2 Au at 3.01 Å and 6 Y (1 at 3.35, 4 at 3.48 and 1 at 3.53 Å)", "Y2": "7 Rh at 2.94 to 3.01 Å, 1 Au at 3.03 Å and 6 Y (2 at 3.39, 1 at 3.41 and 3 at 3.48 Å)", "Rh1": "8 Y (4 at 2.96 and 4 at 3.01 Å), 2 Au at 3.44 Å and 4 Rh at 3.45 Å", "Rh2": "8 Y (2 at 2.94, 2 at 2.95 and 4 at 2.98 Å) and 6 Rh (2 at 3.44 and 4 at 3.45 Å)", "Rh3": "8 Y (2 at 2.95, 4 at 2.99 and 2 at 3.02 Å), 4 Rh (2 at 3.43 and 2 at 3.44 Å) and 2 Au at 3.46 Å", "Au": "8 Y (4 at 3.01 and 4 at 3.03 Å) and 6 Rh (2 at 3.44 and 4 at 3.46 Å)"}, "lowest_mixture_of_other_formulas": [{"formula": "YRh", "space_group": "Pm-3m", "share_of_atoms": 0.833, "formation_energy_eV_per_atom": -0.874, "structure_is_from": "the Materials Project"}, {"formula": "YAu", "space_group": "Cmcm", "share_of_atoms": 0.167, "formation_energy_eV_per_atom": -0.957, "structure_is_from": "the Materials Project"}], "energy_above_that_mixture_meV_per_atom": 20}, "notes_on_the_results": {"notes": ["The relaxed crystal is itself among the listed phases, one from Alexandria.", "No lower state came from starting with parallel or opposed spins."]}, "run_times": {"relaxation_and_ground_state": ["The learned potential PET-MAD, first guess at the structure, which DFT may not use (12 atoms): 12 s on 4 vCPUs (AMD EPYC).", "r²SCAN single point, 8 runs (12 atoms): from 12 s (160 k-points, light settings) to 56 s (144 k-points, spin-polarised, light settings) on 4 vCPUs (Intel Xeon), summing to 4.9 min.", "r²SCAN single point, 4 runs: from 11 s (12 atoms, 360 k-points) to 20 s (24 atoms, 72 k-points, spin-polarised, light settings) on 16 vCPUs (AMD EPYC), summing to 66 s.", "r²SCAN relaxation, 2 runs (12 atoms): 9 s (160 k-points, 4 steps) and 19 s (360 k-points, 5 steps) on 16 vCPUs (AMD EPYC).", "r²SCAN single point with band energies (12 atoms, 200 k-points, bands at 190 k-points): 11 s on 16 vCPUs (AMD EPYC).", "r²SCAN single point with density of states (12 atoms, 72 k-points, 576-point k-mesh for the density of states): 10 s on 16 vCPUs (AMD EPYC).", "r²SCAN+SOC single point with density of states (12 atoms, 72 k-points, 576-point k-mesh for the density of states): 70 s on 16 vCPUs (Intel Xeon).", "Together these used 70 vCPU-minutes."]}}